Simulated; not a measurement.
{"property": "capture of carriers at a defect's level", "host": "monoclinic HfO₂", "formula": "HfO2", "space_group": "P2_1/c", "defect": "Al on a site of Hf next to Zr on a site of Hf", "symbol": "Al_Hf–Zr_Hf", "level": "(+1/0)", "series": ["Capture at the levels of Al_Hf–Zr_Hf in monoclinic HfO₂", "Capture at the (+1/0) level of Al_Hf in monoclinic HfO₂, alone and with a neighbouring defect", "Capture at the (+1/0) level of Zr_Hf in monoclinic HfO₂, alone and with a neighbouring defect"], "method": "Every value is calculated by DFT, and not measured, in our plane-wave PAW DFT code. Each is under its method's name: the screened hybrid HSE06; DD-r²SCAN, which is r²SCAN with a share of 1/ε∞ = 0.22 of unscreened exact exchange; the middle-range hybrid HISS; or plain r²SCAN, whose gap is too narrow. The cell has 144 sites, on r²SCAN's lattice, with one mean-value k-point and smooth cutoffs centred on 510 eV (HSE06 and HISS) and 540 eV (DD-r²SCAN and r²SCAN). Each charge's start came from a search of many sites, shapes and spins in r²SCAN and HSE06, on an earlier build. HSE06 relaxed those starts. To find two states that a downhill path joins, one charge's structure is then given the other charge and relaxed. Each method relaxed both states at those spins, and followed each along the line through the minima, with closed shells kept unpolarised. Lower electronic states were searched for at both minima's structures, and not at the other points. The points take a looser SCF tolerance than the default, which moved a test's energy by under 0.2 meV. Where the carrier leaves its orbital on the defect, the difference of the two curves is extended as a straight line. Levels have Kumagai and Oba's correction (Phys. Rev. B 89, 195205), and count from that method's own band edges. The ions beyond the cell are added, as a second vibration that a point charge displaces, to the relaxation energies, Huang–Rhys factors, light, barriers and cross-sections. Cross-sections follow Alkauskas, Yan and Van de Walle (Phys. Rev. B 90, 075202), on each method's anharmonic curves. All take HSE06's electron–phonon coupling with the bands within 26 meV of the edge, uncorrected for the cell's charge, and a point charge's Sommerfeld factor at HSE06's harmonic mean mass. That analysis is by our own code. There is no spin–orbit coupling, dispersion term, vibrational entropy or narrowing of the gap by vibrations.", "lab_check": {"result": "This kind missed most of the marks that were set before it was compared with measurements. Only its levels passed. The figures are HSE06's, mostly for Si, Ge and GaN, and no gate oxide or silicon nitride was checked.", "levels": "Passed in HSE06 and DD-r²SCAN, and missed in the other two. 55 of 57 were found, and missed by 0.13 eV on average (10% of the gap), and by up to 0.67. DD-r²SCAN's missed by 0.13, HISS's by 0.18 and r²SCAN's by 0.28. Differences within a host missed by 0.14 eV, which is 90% of their mean size, though those over 0.2 eV had the right sign in 93% of pairs. The only three in oxides (Ga₂O₃ and ZnO) were all about 0.4 eV too shallow (34 to 71% of their depth). HSE06's gaps of GaN and AlN are 8% too narrow, and the other hybrids' 5 to 16% too wide. Oxides' gaps may be further off.", "relaxation_energies": "Missed. 20 were too large by 0.17 eV on average (53% of the measured mean), as an offset and not a factor, and the other hybrids' were larger still. In GaN about 0.07 eV of that comes from how the measured ones are defined. Changes within a host were good to 28%, and those over 0.1 eV had the right sign in 96% of pairs. Ten phonon energies were 37% too low, largely as they leave out the ions beyond the cell.", "light": "Missed. All 16 energies were too low, by 0.45 eV on average (17%; DD-r²SCAN's missed by 12% and HISS's by 11%) and by up to 1.3 in ZnO, though changes over 0.2 eV within a host all had the right sign. Ten widths in GaN were within 11% on average, but their order was unreliable.", "cross_sections": "Missed badly. 30 of 44 got a value. The 16 that release under three times their relaxation energy were off by a median factor of 10, and by up to 10⁵. The other 14 were off by a median factor of about 6,000, and by up to 10¹⁰ or more, nearly all too low, as were all 7 at attractive centres.", "barriers": "Missed. The cross-sections' own had a value for only 11, which missed by 0.02 eV on average, or as much as their size. Of the 16 classical barriers on the curves, 8 were under 0.1 eV, and the rest were 0.12 to 2.3 eV. So a high barrier or a small cross-section here doesn't show that the real capture is slow."}, "known_error": "A random sample, of 69 levels of 25 defects, was repeated in HSE06 in a cell about twice as large, at one k-point. In gaps over 2 eV the levels moved by 0.3% of the gap on average, the relaxation energies by 1.5% of their mean and the barriers by 5% of theirs. In narrower gaps those were 1.3%, 7% and 27%, the last mostly in a few cases. Cross-sections typically moved under twofold, but at worst by over 10⁵ (in Ge). By the later, fuller set of those repeats, about one in nine distances between the minima, and one in seven Huang–Rhys factors, moved by 10% or more. Searching 26 crossings in all coordinates changed their barriers by about 20% of their mean, and lowered 5 by over 0.1 eV. In a small cell, VASP's HSE06 repeated 172 sums of the two relaxation energies to 0.3% of their mean in the wider gaps, and to 0.5% in the narrower. In one more it ended in another electronic state, and was 55% higher. A barrier that rests on an extended curve is rough. Searching 61 defects again, with three times the random moves, found a lower state at 7 of their 183 stable charges (4%).", "definitions": "Q is the mass-weighted distance along the straight line from the higher charge's minimum (x = 0) to the lower's (x = 1). A charge's relaxation energy is its energy at the other's structure above its own minimum. Its phonon energy is from the cell's curvature along Q about that minimum, and its Huang–Rhys factor counts the phonons in its relaxation. A barrier on the curves is the least classical energy at which the two states meet, with the carrier at its band's edge. Tunnelling or a crossing off the line can make a real activation energy far lower, and a repulsive centre's field adds to it. Marcus's is (released − λ)²/4λ, for the mean relaxation energy λ, where the two are within twofold. A capture is inverted if it releases more than the final charge's relaxation energy. Light's energies are vertical ones, between the level and that band's edge. They're given where they lie in the gap and both charges keep the carrier on the defect, and don't show that it glows. A width is at half height, for a Gaussian. It takes one vibration along the line for all those in the cell, and so is narrower than they would give wherever soft and stiff ones both take part. A cross-section is for direct capture by many phonons alone, into one final structure, and is the coefficient over √(3kT/m), with the density-of-states mass. It leaves out capture through excited or hydrogen-like states, other vibrations, Auger capture and light, so a real one can be far larger. The carrier is taken to be in its band, though many oxides trap holes by themselves. A host's atom between the sites, with an empty site beside it, has sometimes just swung aside by about 1 Å, with its bonds whole. A small v is a vacancy.", "notes_with_values_in_HSE06_unless_they_name_another_method": ["In this host HSE06 traps a hole with no defect, about 0.11 eV from its band's edge. So a defect binds one only by as much as its level is deeper than that.", "Some of these results are doubtful; see the notes after them."], "band_gap_eV": {"HSE06": 5.72, "DD-r²SCAN": 6.58, "HISS": 6.58, "r²SCAN": 4.59}, "level_above_valence_band_eV": {"HSE06": 0.5, "DD-r²SCAN": 0.98, "HISS": 0.96, "r²SCAN": -0.06}, "distance_between_the_minima_u½Å": {"HSE06": 2.88, "DD-r²SCAN": 3.04, "HISS": 3.17, "r²SCAN": 2.24}, "longest_move_of_an_atom_Å": {"HSE06": 0.14, "DD-r²SCAN": 0.12, "HISS": 0.13, "r²SCAN": 0.13}, "part_of_each_relaxation_energy_from_ions_beyond_the_cell_eV": 0.28, "states": [{"charge": 1, "net_spin_μB": 2, "structure_in_HSE06": "One Al lies 0.39 Å from a 7-fold site of Hf, with 6 O at 1.84 to 2.10 Å. One Zr lies on a 7-fold site of Hf, with 7 O at 2.01 to 2.58 Å. Those two atoms are 4.06 Å apart.", "relaxation_is_a_rough_one_from_an_extended_curve_in": "HSE06, DD-r²SCAN, HISS and r²SCAN", "relaxation_energy_eV": {"HSE06": 1.07, "DD-r²SCAN": 1.16, "HISS": 1.3, "r²SCAN": 0.55}, "phonon_energy_meV": {"HSE06": 28, "DD-r²SCAN": 29, "HISS": 29, "r²SCAN": 23}, "Huang_Rhys_factor": {"HSE06": 31.0, "DD-r²SCAN": 34.0, "HISS": 38.0, "r²SCAN": 15.0}}, {"charge": 0, "net_spin_μB": 1, "structure_in_HSE06": "One Al lies 0.38 Å from a 7-fold site of Hf, with 6 O at 1.85 to 2.11 Å. One Zr lies on a 7-fold site of Hf, with 7 O at 2.04 to 2.42 Å. Those two atoms are 4.01 Å apart.", "relaxation_energy_eV": {"HSE06": 1.17, "DD-r²SCAN": 1.3, "HISS": 1.4, "r²SCAN": 0.67}, "phonon_energy_meV": {"HSE06": 32, "DD-r²SCAN": 32, "HISS": 32, "r²SCAN": 30}, "Huang_Rhys_factor": {"HSE06": 32.0, "DD-r²SCAN": 36.0, "HISS": 39.0, "r²SCAN": 16.0}}], "electron_capture": {"reaction": "Al_Hf–Zr_Hf(+1) + e⁻ → Al_Hf–Zr_Hf(0)", "centre": "attractive", "energy_released_eV": {"HSE06": 5.22, "DD-r²SCAN": 5.6, "HISS": 5.61, "r²SCAN": 4.64}, "barrier_rests_on_an_extended_curve_in": "HSE06, DD-r²SCAN, HISS and r²SCAN", "barrier_on_the_curves_eV": {"HSE06": "over 2.5", "DD-r²SCAN": "over 2.5", "HISS": "over 2.5", "r²SCAN": "over 2.5"}, "Marcus's_barrier_eV": {"HSE06": "over 2.5", "DD-r²SCAN": "over 2.5", "HISS": "over 2.5", "r²SCAN": "over 2.5"}, "emitted_light_eV": {"HSE06": 4.04, "DD-r²SCAN": 4.3, "HISS": 4.21, "r²SCAN": 3.97}, "its_width_at_0_K_eV": {"HSE06": 0.49, "DD-r²SCAN": 0.54, "HISS": 0.56, "r²SCAN": 0.41}, "doubts_on_the_cross_section": "In HSE06 the capture releases over three times its relaxation energy, where one vibration gives far too little, and other routes usually take over. The coupling along the line is very weak, as it is where symmetry forbids it, so other vibrations, or a band just past the edge, may carry the capture. An attractive centre often captures much faster through its hydrogen-like states.", "direct_multiphonon_cross_section_at_300_K_cm²": {"HSE06": "under 1e-24", "DD-r²SCAN": "under 1e-24", "HISS": "under 1e-24", "r²SCAN": "under 1e-24"}, "in_HSE06": {"coupling_eV_per_u½Å": 0.0013, "coupling_taken_at": "Al_Hf–Zr_Hf(+1)", "Sommerfeld_factor_at_300_K": 10.0}}, "hole_capture": {"reaction": "Al_Hf–Zr_Hf(0) + h⁺ → Al_Hf–Zr_Hf(+1)", "centre": "neutral", "energy_released_eV": {"HSE06": 0.5, "DD-r²SCAN": 0.98, "HISS": 0.96, "r²SCAN": -0.06}, "barrier_rests_on_an_extended_curve_in": "HSE06, DD-r²SCAN, HISS and r²SCAN", "barrier_on_the_curves_eV": {"HSE06": 0.08, "DD-r²SCAN": 0.01, "HISS": 0.02}, "Marcus's_barrier_eV": {"HSE06": 0.09, "DD-r²SCAN": 0.01, "HISS": 0.03, "r²SCAN": 0.18}, "absorbed_light_that_frees_the_carrier_eV": {"HSE06": 1.68, "DD-r²SCAN": 2.28, "HISS": 2.36, "r²SCAN": 0.61}, "doubts_on_the_cross_section": "A value over 1.4e-14 cm² passes what s-wave scattering allows at 300 K, so it only shows that the capture is very fast.", "direct_multiphonon_cross_section_at_300_K_cm²": {"HSE06": 8.7e-16, "DD-r²SCAN": 1.4e-14, "HISS": 8.3e-15, "r²SCAN": 9.5e-18}, "its_range_among_the_hybrids_in_decades": 1.2, "in_HSE06": {"coupling_eV_per_u½Å": 0.024, "coupling_taken_at": "Al_Hf–Zr_Hf(+1)", "Sommerfeld_factor_at_300_K": 1.0, "coefficient_at_300_K_cm³_per_s": 5.7e-09, "cross_section_cm²": {"150 K": 4.8e-16, "450 K": 1.2e-15}, "its_activation_energy_near_300_K_eV": 0.02}}, "agreement_between_methods": {"the_level_lies": {"in the gap's lower half": "HSE06, DD-r²SCAN and HISS", "outside the gap": "r²SCAN"}, "the_lower_barrier_on_the_curves_is": {"the hole's": "HSE06, DD-r²SCAN, HISS and r²SCAN"}, "the_electron's_capture_is": {"inverted": "HSE06, DD-r²SCAN, HISS and r²SCAN"}, "the_hole's_capture_is": {"not inverted": "HSE06, DD-r²SCAN, HISS and r²SCAN"}, "range_of_λ_among_the_hybrids_as_percent_of_its_mean": 18}, "atoms_in_HSE06": {"orbital_that_takes_the_carrier": "By Löwdin's projections at x = 0.5 and one k-point, which can make like atoms differ, it has 57% on O13 (mostly p), 10% on O14 (mostly p) and 8% on O4 (mostly p), and 15% on the half of the atoms that is furthest from the defect.", "bonds_and_near_distances_that_change_most_Å_from_+1_to_0": ["O4–Zr1 2.581 → 2.419", "Hf3–O13 2.200 → 2.049", "Hf2–O13 2.195 → 2.110", "Hf1–O13 2.133 → 2.061", "Hf4–O8 2.357 → 2.286", "Hf2–O15 2.030 → 2.099"], "columns": "atom | place at x = 0, in Å from the defect's middle | move to x = 1, in Å | moments at x = 0 and 1, in μB | Bader charges likewise", "nearest_atoms": ["Al1 | -0.22 1.39 1.46 | 0.00 0.00 -0.02 | 0.01 0.01 | 2.59 2.59", "Zr1 | 0.22 -1.39 -1.46 | -0.03 0.03 0.02 | 0.00 0.00 | 2.72 2.72", "O1 | 1.41 0.55 1.45 | 0.00 -0.01 0.00 | 0.03 0.03 | -1.45 -1.45", "O2 | 0.49 2.24 3.02 | 0.01 0.00 -0.01 | 0.02 0.02 | -1.43 -1.43", "O3 | -1.28 0.08 2.38 | 0.00 0.00 0.00 | 0.00 0.00 | -1.48 -1.48", "O4 | -0.95 0.48 -0.13 | 0.04 -0.13 0.00 | 0.09 0.00 | -1.44 -1.48", "O5 | 1.36 -2.88 -2.18 | -0.01 0.01 0.00 | 0.00 0.00 | -1.34 -1.35", "O6 | -1.70 2.65 1.97 | -0.01 -0.02 0.04 | 0.04 0.01 | -1.46 -1.48", "O7 | 1.91 -0.29 -1.16 | 0.00 0.00 0.00 | 0.00 0.00 | -1.34 -1.35", "O8 | 0.76 2.94 0.45 | 0.08 -0.01 0.03 | 0.84 0.82 | -0.86 -0.88", "O9 | 0.92 -2.02 0.45 | 0.01 -0.02 -0.01 | 0.00 0.00 | -1.35 -1.35", "O10 | -0.48 0.07 -2.85 | 0.00 0.03 0.01 | 0.00 0.00 | -1.41 -1.41", "O11 | -1.37 -2.46 -0.48 | -0.01 -0.02 0.01 | 0.00 0.00 | -1.41 -1.41", "O12 | -0.95 -2.46 -3.11 | -0.01 0.02 0.01 | 0.00 0.00 | -1.40 -1.41", "O13 | -1.58 2.84 -0.69 | 0.09 0.02 0.00 | 0.71 0.01 | -0.88 -1.36", "Hf1 | -2.06 1.17 -1.92 | 0.04 0.08 0.07 | 0.00 0.00 | 2.77 2.77", "Hf2 | -2.48 4.21 0.77 | 0.05 -0.06 -0.07 | 0.00 0.00 | 2.77 2.78", "Hf3 | 0.18 3.84 -1.54 | -0.06 -0.04 0.02 | 0.01 0.00 | 2.77 2.76", "Hf4 | 2.71 4.24 0.74 | -0.01 0.00 -0.01 | 0.00 0.01 | 2.77 2.76", "O14 | -3.17 4.84 -1.17 | -0.08 0.10 0.02 | 0.08 0.00 | -1.32 -1.36", "O15 | -3.65 5.73 1.45 | 0.01 -0.03 0.00 | 0.00 0.00 | -1.36 -1.36"]}, "curves_in_HSE06": {"columns": "x | Q in u½Å | the cell's energy in eV above its own minimum, of Al_Hf–Zr_Hf(+1) | of Al_Hf–Zr_Hf(0). Brackets mark a point that the curve leaves out, as one charge's electrons are changing their state there or before it, and a dash one that wasn't obtained.", "points": ["-1.80 | -5.19 | 2.598 | –", "-1.32 | -3.81 | 1.400 | –", "-0.87 | -2.50 | 0.602 | –", "-0.43 | -1.23 | 0.145 | (1.466)", "0.00 | 0.00 | 0.000 | 0.890", "0.25 | 0.72 | 0.048 | 0.525", "0.50 | 1.44 | 0.188 | 0.239", "0.75 | 2.16 | (0.406) | 0.061", "1.00 | 2.88 | (0.533) | 0.000", "1.38 | 3.98 | (0.675) | 0.147", "1.77 | 5.08 | (1.115) | 0.610", "2.15 | 6.19 | (1.889) | 1.412", "2.54 | 7.31 | (3.059) | 2.615"]}, "host_crystal": {"primitive_cell_Å": ["5.1136 0.0000 -0.0068", "0.0000 5.1816 0.0000", "-0.8647 0.0000 5.2237"], "supercell_matrix": [[-1, 2, -1], [1, 2, 1], [2, -1, -1]], "nearest_image_Å": 12.4, "means_over_directions_in_r²SCAN": {"optical_permittivity": 4.55, "static_permittivity": 17.6, "mean_longitudinal_optical_phonon_meV": 83}, "masses_of_one_band_and_valley_in_HSE06": {"electron": {"density_of_states": 1.6, "harmonic_mean": 1.3}, "hole": {"density_of_states": 3.1, "harmonic_mean": 2.7}}}, "notes_on_the_results": {"notes_with_values_in_HSE06_unless_they_name_another_method": ["The search for starts, in HSE06 or r²SCAN, met a state well under its own lowest Al_Hf–Zr_Hf(+1), at this charge or another, in which the host had rearranged further or another defect had formed. That state wasn't taken as a start.", "The search for starts, in HSE06 or r²SCAN, met a state well under its own lowest Al_Hf–Zr_Hf(0), at this charge or another, in which the host had rearranged further or another defect had formed. That state wasn't taken as a start.", "In r²SCAN the level lies outside the gap, so one of the two charges would give up its carrier to a band.", "With no defect, this host traps two holes in HSE06 as an O–O bond, and this level is little deeper than that, if at all. "]}, "run_times": ["HSE06 relaxation and search for lower electronic states in our DFT code, 3 runs (144 atoms): 35 to 45 s each on one H100.", "HSE06 in our DFT code: both charges' relaxations, the points of both curves, and the searches for lower electronic states (144 atoms): 360 s on one H100.", "HSE06 relaxation of the perfect supercell, and band edges in the primitive cell, in our DFT code (144 atoms): 19 s on one H200.", "HSE06 electron–phonon couplings with the band edges in our DFT code (144 atoms): 121 s on one H100.", "DD-r²SCAN in our DFT code: both charges' relaxations, the points of both curves, and the searches for lower electronic states (144 atoms): 462 s on one H100.", "DD-r²SCAN relaxation of the perfect supercell, and band edges in the primitive cell, in our DFT code (144 atoms): 17 s on one H200.", "HISS in our DFT code: both charges' relaxations, the points of both curves, and the searches for lower electronic states (144 atoms): 401 s on one H100.", "HISS relaxation of the perfect supercell, and band edges in the primitive cell, in our DFT code (144 atoms): 49 s on one H200.", "r²SCAN in our DFT code: both charges' relaxations, the points of both curves, and the searches for lower electronic states (144 atoms): 1,832 s on 32 vCPUs (AMD EPYC 9755).", "r²SCAN relaxation of the perfect supercell, and band edges in the primitive cell, in our DFT code (144 atoms): 20 s on 32 vCPUs (AMD EPYC)."]}